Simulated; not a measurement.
{"formula": "CrMnCoSi", "space_group": "F-43m", "property": "relaxed structure and formation energy", "method": {"name": "r²SCAN", "program": "dft", "known_error": "On magnetic metals in our tests, it missed measured formation enthalpies by 0.08 eV per atom and volumes by 2% on average. Its competing phases and elements may have used any of our builds. Put on one zero, their energies agreed within 0.13 meV per atom in nine of ten, but about one magnetic run in fifty ended in another state."}, "notes": ["A learned potential took the relaxation's first steps, and DFT finished it. No distortion of lower symmetry was looked for, except any that an order of spins or orbitals brings, so the crystal may be unstable against one.", "The hull is built from a list of measured and predicted phases of these elements, in the same method. Most of those were relaxed by a learned potential and then loosely by DFT, which in a few left the potential's cell as it was.", "In our tests the cohesive energies of 22 transition metals missed by 0.4 eV per atom on average, and a compound carries its elements' errors in proportion.", "The states at the Fermi level are averaged over about 0.1 eV.", "Our list of phases has no other structure of this formula, so none was compared.", "r²SCAN puts the magnetic metals Cr, Fe and Co too low in energy beside many of their compounds, so one that has been made can seem unstable, most of all where that element is among its competing phases. In our tests, the formation energies of CoSb, Co₂P, Zr₂Co, HfCo₂, FeGe, FeSi and Cr₃Si lay about 0.1 to 0.2 eV per atom above measured ones, but those of Pt's alloys with Cr or Fe (CrPt₃, FePt, FePt₃ and Fe₃Pt) lay about as far below.", "r²SCAN can give a metal moments that are too large, or that the real one lacks, and can choose the wrong order."], "values": {"formation_energy_eV_per_atom": -0.34, "energy_above_hull_meV_per_atom": 13, "cohesive_energy_eV_per_atom": 4.37, "band_gap_eV": 0.0, "states_at_fermi_level_per_eV_per_atom": 0.31, "unenhanced_sommerfeld_coefficient_mJ_per_K2_per_mol_of_atoms": 0.72, "density_g_per_cm3": 6.88, "volume_Å3_per_atom": 11.7, "magnetic_order": "ferrimagnetic", "kind_of_order_is_decided_in_this_method": true, "net_moment_μB_per_formula_unit": 2.0, "dimensions_of_bonding": 3, "is_polar": false, "nearest_neighbours_Å": {"Cr–Mn": 2.48, "Cr–Si": 2.48, "Mn–Co": 2.48}, "neighbours": {"Cr": "4 Mn at 2.48 Å, 4 Si at 2.48 Å and 6 Co at 2.86 Å", "Mn": "4 Co at 2.48 Å, 4 Cr at 2.48 Å and 6 Si at 2.86 Å", "Co": "4 Mn at 2.48 Å, 4 Si at 2.48 Å and 6 Cr at 2.86 Å", "Si": "4 Cr at 2.48 Å, 4 Co at 2.48 Å and 6 Mn at 2.86 Å"}, "lowest_mixture_of_other_formulas": [{"formula": "Co2MnSi", "space_group": "Fm-3m", "share_of_atoms": 0.5, "formation_energy_eV_per_atom": -0.49, "structure_is_from": "the Materials Project"}, {"formula": "Cr3Si", "space_group": "Pm-3n", "share_of_atoms": 0.2, "formation_energy_eV_per_atom": -0.161, "structure_is_from": "the Materials Project"}, {"formula": "Mn5Si3", "space_group": "P6_3/mcm", "share_of_atoms": 0.2, "formation_energy_eV_per_atom": -0.378, "structure_is_from": "the Materials Project"}, {"formula": "Cr", "share_of_atoms": 0.1}], "energy_above_that_mixture_meV_per_atom": 13}, "structure": {"cell": {"a": 5.721}, "sites": [["Cr", "4a", 0, 0, 0], ["Mn", "4c", 0.25, 0.25, 0.25], ["Co", "4b", 0.5, 0.5, 0.5], ["Si", "4d", 0.75, 0.75, 0.75]], "relaxed_in": "r²SCAN", "before_relaxation": {"source": "a calculated one from the Open Quantum Materials Database", "space_group": "F-43m", "cell": {"a": 5.645}, "sites": [["Cr", "4a", 0, 0, 0], ["Mn", "4c", 0.25, 0.25, 0.25], ["Co", "4b", 0.5, 0.5, 0.5], ["Si", "4d", 0.75, 0.75, 0.75]]}}, "notes_on_the_results": {"notes": ["The formation energy is relative to antiferromagnetic bcc Cr, antiferromagnetic δ-Mn (lower in r²SCAN than its usual form), ferromagnetic fcc Co (lower in r²SCAN than its usual form) and diamond Si."]}, "run_times": {"relaxation_and_ground_state": ["The learned potential PET-OMat, first guess at the structure, which DFT may not use (4 atoms): 7 s on 4 vCPUs (AMD EPYC).", "r²SCAN single point, 11 runs (spin-polarised): from 6 s (4 atoms, 6×6×6 k-mesh) to 40 s (8 atoms, 512 k-points, light settings) on 4 vCPUs (AMD EPYC), summing to 2.8 min.", "r²SCAN single point (8 atoms, 1,323 k-points, spin-polarised): 12 s on 16 vCPUs (AMD EPYC).", "r²SCAN relaxation (4 atoms, 1,024 k-points, spin-polarised, 5 steps): 61 s on 4 vCPUs (AMD EPYC).", "r²SCAN relaxation, 2 runs (spin-polarised): 13 s (4 atoms, 17×17×17 k-mesh, 5 steps) and 14 s (8 atoms, 500 k-points, 7 steps) on 16 vCPUs (AMD EPYC).", "r²SCAN single point with band energies, 2 runs (4 atoms, 17×17×17 k-mesh, spin-polarised): 16 s (bands at 8 k-points) and 23 s (bands at 145 k-points) on 4 vCPUs (AMD EPYC).", "Together these used 29 vCPU-minutes."]}}